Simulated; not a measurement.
{"formula": "Y2TiPt3Ge4", "space_group": "P-4m2", "property": "band gap", "method": {"name": "HSE06, without phonons or spin–orbit coupling", "program": "dft", "known_error": "In our tests HSE06 closed several narrow gaps, of up to 0.3 eV, and an optical one of 0.75 eV. A zero can also be false where the real crystal has a lower symmetry."}, "structure": {"cell": {"a": 4.123, "c": 10.929}, "sites": [["Y", "2g", 0, 0.5, 0.2528], ["Ti", "1a", 0, 0, 0], ["Pt", "1b", 0.5, 0.5, 0], ["Pt", "2g", 0, 0.5, 0.6323], ["Ge", "1c", 0.5, 0.5, 0.5], ["Ge", "1d", 0, 0, 0.5], ["Ge", "2g", 0, 0.5, 0.8576]], "relaxed_in": "r²SCAN", "starting_structure": "a calculated one from the Alexandria database"}, "values": {"band_gap_eV": 0.0, "band_gap_with_spin_orbit_eV": null}, "ground_state": {"method": "r²SCAN", "program": "dft", "energy_above_hull_meV_per_atom": 102, "band_gap_eV": 0.0, "band_gap_with_spin_orbit_eV": 0.0, "magnetic_order": "none"}, "notes_on_the_results": {"notes": ["HSE06 with spin–orbit coupling wasn't run, since so plain a metal would have no gap with it either."]}, "run_times": {"this_property": ["HSE06 single point with band energies (10 atoms, 147 k-points, bands at 10 k-points): 49 s on 16 vCPUs (AMD EPYC)."]}}